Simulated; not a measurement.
{"property": "core-level binding energies and their shifts (XPS)", "molecule": "Mg(iPr-amd)2", "molecule_name": "bis(N,N'-diisopropylacetamidinato)magnesium", "structure_from": "One conformer of a single free molecule, which r²SCAN+rVV10 in our DFT code relaxed from the learned potential OrbMol's. Some such vapours are largely dimers, and some of these compounds may never have been made.", "series": ["Core levels of compounds of Mg, as free molecules, changing the ligands", "Core levels of the compounds M(iPr-amd)2, as free molecules, changing the central atom M"], "definition": "A binding energy is the energy that takes one electron out of that atom's core shell, with the other electrons relaxed and the nuclei held, as in the main line of an X-ray photoelectron spectrum (XPS). It counts from the vacuum level. A shift is this line less the other, so that a positive one is a higher binding energy. Its initial-state part is the change in the depth of the shell's Kohn–Sham level without a hole, and its final-state part is the rest, which is negative where the hole is better screened. Satellites, multiplets and vibrations are left out.", "method": "Plane-wave PAW DFT in VASP 6.6.1, in r²SCAN, HSE06, RPBE and PBEsol, all on that one structure, with a cutoff of 450 eV, real-space projectors, Gaussian smearing of 0.05 eV and a cube 21 Å wide, with the Coulomb kernel cut off. The PAW files are Mg_GW, C, N_GW and H. Each energy is the difference of two self-consistent total energies, with and without the hole (ΔSCF). The hole is spherical and has no spin, and the rest of the core is frozen. The runs have no spin. The electron leaves the molecule. With a hole the bands' fillings are held, with few or no empty bands, so VASP's warnings of too few bands and of their order are expected. The energy is minimised until a step gains under 3 meV, or for at most 40 steps (twice, if those still gain over 30), in PBEsol from the ground state's orbitals, and then in each other functional from the last one's. That aims at the state which grows out of the ground state, though where the hole pulls an empty level down, electrons can drift into it. Charges are Bader's, from critic2, and count the hole's own. They're only a rough guide to a shift, since a hole makes its atom's basin swell, and the border between two atoms of one element moves easily.", "scale": "The calculation gives only differences, so each functional is made to match one measured line of each element, which no shift depends on: Mg 2p3/2 at 49.5 eV from the Fermi level in magnesium (as given by the X-Ray Data Booklet), with HSE06 made to match r²SCAN on MgCp2 gas instead; C 1s at 290.84 eV in CH4 gas (as given by Wang and Chong, 2025); N 1s at 405.52 eV in NH3 gas (as given by Jana and Herbert, 2023). ", "known_errors": "Our lab check was on free molecules. r²SCAN missed 90 measured shifts between two gases or two atoms of one by 0.14 eV on average, or 7% of their mean size (HSE06 by 0.16 eV, RPBE by 0.21 eV and PBEsol by 0.17 eV), and by 0.8 at most, and had the right sign in 86 of the 86 of 0.2 eV or more. That met our own marks. It didn't cover all of this molecule's elements. The scale of Mg is set in a metallic crystal, and carries over to other materials less well. On such scales r²SCAN's binding energies of gases were off from measurements by -0.1 to +0.1 eV for Sn, -1.2 to -0.3 eV for Ti, -1.1 to -0.3 eV for Cr, +0.3 to +0.4 eV for Fe and +0.2 to +0.9 eV for Co (at most 0.3%), and no other element was tested. A distance between such a line and another element's has that error too, and shifts between like compounds should be surer. On the molecules by which we chose the PAW files, r²SCAN's shifts differed on average from those of all-electron PySCF, whose whole core relaxes, by 0.29 eV for Mg (12%; 4 molecules; 0.07 eV in the final-state part alone), 0.05 eV for C (1%; 10 molecules; 0.03 eV in the final-state part alone) and 0.04 eV for N (1%; 8 molecules; 0.02 eV in the final-state part alone). A line also depends on its structure: bonds 0.02 Å shorter moved one molecule's Hf 4f by 0.22 eV.", "lines": [{"line": "Mg 2p3/2", "atom": "Mg1", "which_is": "Mg bonded to 4 N", "atoms_like_it_with_itself": 1, "bond_lengths_ang": {"N": [2.05, 2.05, 2.05, 2.05]}, "binding_energy_eV": {"r²SCAN": 54.84, "HSE06": 54.91, "RPBE": 54.77, "PBEsol": 54.7}, "shifts": [{"from": "free MgCp2's Mg bonded to 10 C", "eV": {"r²SCAN": -1.82, "HSE06": -1.75, "RPBE": -1.75, "PBEsol": -1.8}, "initial-state_part_in_r²SCAN_eV": -1.82, "final-state_part_in_r²SCAN_eV": 0.0}], "in_r²SCAN": {"bader_charge_without_and_with_the_hole_e": [1.65, 2.19]}}, {"line": "C 1s", "atom": "C2", "which_is": "C bonded to 3 H and C", "atoms_like_it_with_itself": 8, "bond_lengths_ang": {"H": [1.09, 1.09, 1.09], "C": [1.52]}, "binding_energy_eV": {"r²SCAN": 289.97, "HSE06": 289.98, "RPBE": 289.93, "PBEsol": 289.99}, "shifts": [{"from": "free CH4's C bonded to 4 H", "eV": {"r²SCAN": -0.87, "HSE06": -0.86, "RPBE": -0.91, "PBEsol": -0.85}, "initial-state_part_in_r²SCAN_eV": 0.0, "final-state_part_in_r²SCAN_eV": -0.87}], "in_r²SCAN": {"bader_charge_without_and_with_the_hole_e": [-0.03, -1.13], "range_of_the_like_atoms'_initial-state_shifts_from_this_one_eV": [0.0, 0.05]}}, {"line": "C 1s", "atom": "C3", "which_is": "C bonded to H, N and 2 C", "atoms_like_it_with_itself": 4, "bond_lengths_ang": {"H": [1.1], "N": [1.45], "C": [1.52, 1.53]}, "binding_energy_eV": {"r²SCAN": 290.88, "HSE06": 290.92, "RPBE": 290.8, "PBEsol": 290.96}, "shifts": [{"from": "free CH4's C bonded to 4 H", "eV": {"r²SCAN": 0.04, "HSE06": 0.08, "RPBE": -0.04, "PBEsol": 0.12}, "initial-state_part_in_r²SCAN_eV": 1.23, "final-state_part_in_r²SCAN_eV": -1.19}], "in_r²SCAN": {"bader_charge_without_and_with_the_hole_e": [0.45, -0.7]}}, {"line": "N 1s", "atom": "N4", "which_is": "N bonded to 2 C and Mg", "atoms_like_it_with_itself": 4, "bond_lengths_ang": {"C": [1.33, 1.45], "Mg": [2.05]}, "binding_energy_eV": {"r²SCAN": 402.61, "HSE06": 402.6, "RPBE": 402.52, "PBEsol": 402.76}, "shifts": [{"from": "free NH3's N bonded to 3 H", "eV": {"r²SCAN": -2.91, "HSE06": -2.92, "RPBE": -3.0, "PBEsol": -2.76}, "initial-state_part_in_r²SCAN_eV": -0.68, "final-state_part_in_r²SCAN_eV": -2.23}], "in_r²SCAN": {"bader_charge_without_and_with_the_hole_e": [-1.46, -1.27]}}, {"line": "C 1s", "atom": "C5", "which_is": "C bonded to 2 N and C", "atoms_like_it_with_itself": 2, "bond_lengths_ang": {"N": [1.33, 1.33], "C": [1.51]}, "binding_energy_eV": {"r²SCAN": 291.63, "HSE06": 291.81, "RPBE": 291.39, "PBEsol": 291.61}, "shifts": [{"from": "free CH4's C bonded to 4 H", "eV": {"r²SCAN": 0.79, "HSE06": 0.97, "RPBE": 0.55, "PBEsol": 0.77}, "initial-state_part_in_r²SCAN_eV": 2.26, "final-state_part_in_r²SCAN_eV": -1.47}], "in_r²SCAN": {"bader_charge_without_and_with_the_hole_e": [1.2, -0.2]}}, {"line": "C 1s", "atom": "C6", "which_is": "C bonded to 3 H and C", "atoms_like_it_with_itself": 2, "bond_lengths_ang": {"H": [1.09, 1.09, 1.09], "C": [1.51]}, "binding_energy_eV": {"r²SCAN": 290.45, "HSE06": 290.5, "RPBE": 290.35, "PBEsol": 290.46}, "shifts": [{"from": "free CH4's C bonded to 4 H", "eV": {"r²SCAN": -0.39, "HSE06": -0.34, "RPBE": -0.49, "PBEsol": -0.38}, "initial-state_part_in_r²SCAN_eV": 0.57, "final-state_part_in_r²SCAN_eV": -0.96}], "in_r²SCAN": {"bader_charge_without_and_with_the_hole_e": [-0.05, -1.12]}}], "agreement_of_the_functionals": {"shifts_whose_sign_they_agree_on": 5, "shifts_whose_sign_they_disagree_on": 0, "other_shifts_within_0.1_eV_of_zero_in_one_or_more": 1, "their_mean_span": "0.19 eV, or 16% of the shifts' mean size"}, "structure": {"about": "In Å. The atoms with lines are numbered.", "atoms": ["Mg1 0.00 0.00 0.00", "C2 -3.31 1.45 -0.78", "C3 2.61 2.10 -0.16", "N4 1.28 1.56 -0.34", "C5 -0.26 -2.29 0.81", "C6 -0.41 -3.71 1.29", "C -2.12 2.20 -1.38", "C -2.11 2.07 -2.90", "N -0.91 1.66 -0.79", "C 0.26 2.29 -0.81", "C 0.45 3.69 -1.31", "C 3.62 0.98 -0.36", "C 2.77 2.72 1.23", "H -3.23 0.39 -1.02", "H -4.25 1.82 -1.19", "H -3.33 1.56 0.30", "H -2.23 3.26 -1.12", "H -3.03 2.47 -3.34", "H -1.27 2.61 -3.34", "H -2.02 1.02 -3.18", "H 1.05 3.68 -2.23", "H -0.49 4.18 -1.54", "H 0.99 4.30 -0.58", "H 2.82 2.88 -0.91", "H 4.65 1.34 -0.22", "H 3.44 0.18 0.36", "H 3.53 0.56 -1.37", "H 2.60 1.95 1.99", "H 3.77 3.13 1.37", "H 2.04 3.51 1.40", "C -0.60 0.01 3.65", "C -0.19 -1.33 3.07", "C 1.20 -1.73 3.57", "N -0.22 -1.23 1.62", "N -0.15 -1.99 -0.48", "C -0.30 -2.97 -1.53", "C -1.76 -3.10 -1.97", "C 0.58 -2.56 -2.71", "H -0.59 -0.01 4.74", "H 0.10 0.79 3.32", "H -1.60 0.29 3.31", "H -0.91 -2.08 3.42", "H 1.51 -2.70 3.16", "H 1.94 -0.98 3.24", "H 1.23 -1.79 4.66", "H -1.22 -4.21 0.75", "H 0.50 -4.27 1.09", "H -0.62 -3.76 2.35", "H 0.05 -3.96 -1.19", "H -1.87 -3.84 -2.76", "H -2.11 -2.13 -2.35", "H -2.40 -3.38 -1.14", "H 0.27 -1.57 -3.07", "H 1.62 -2.49 -2.41", "H 0.49 -3.26 -3.54"]}, "run_times": ["the ground state of a molecule in VASP, in PBEsol and then RPBE and then r²SCAN and then HSE06 (55 atoms): 875 s on 16 vCPUs (AMD EPYC).", "a core hole of a molecule in VASP, in PBEsol and then RPBE and then r²SCAN and then HSE06, 6 runs (55 atoms): 475 to 826 s each on 16 vCPUs (AMD EPYC, Intel Xeon)."]}